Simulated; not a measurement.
{"formula": "Sr2Pt3CuSb4", "space_group": "P-4m2", "property": "Mössbauer parameters", "of": {"nucleus": "121Sb"}, "method": {"name": "r²SCAN", "program": "dft", "known_error": "In our tests its isomer shifts missed 16 measured ones by 0.5 mm/s on average, and its quadrupole couplings missed 83 measured ones of various elements, three of them Sb's, by 10% in the median."}, "notes": ["The parameters are for atoms at rest. Velocities are for the γ ray of 37.13 keV. The coupling is eQVzz, for the ground level's tabulated quadrupole moment Q of −543 mb (Stone, IAEA, INDC(NDS)-0833, 2021). A site's number counts its element's sites in the structure's order.", "The isomer shift is against InSb, from the density at the nucleus by a straight line that is fitted to the measured shifts of 16 sites. In our tests that line put InSb itself at +0.47 mm/s, and not at zero. How well it ranks similar crystals hasn't been tested.", "Spin–orbit coupling is left out, which can move the gradients at and beside Pt and Sb. In our tests it moved some heavy elements' by next to nothing, and Bi's in Bi₂Se₃ by over half."], "structure": {"cell": {"a": 4.646, "c": 10.754}, "sites": [["Sr", "2g", 0, 0.5, 0.2394], ["Pt", "1a", 0, 0, 0], ["Pt", "2g", 0, 0.5, 0.6259], ["Cu", "1b", 0.5, 0.5, 0], ["Sb", "1c", 0.5, 0.5, 0.5], ["Sb", "1d", 0, 0, 0.5], ["Sb", "2g", 0, 0.5, 0.8725]], "relaxed_in": "r²SCAN", "starting_structure": "a calculated one from the Alexandria database"}, "values": {"sites": {"Sb1": {"isomer_shift_mm_per_s": -0.52, "quadrupole_coupling_mm_per_s": 6.72, "Vzz_1e21_V_per_m2": -15.3, "asymmetry": 0, "Vzz_axis": "along c"}, "Sb2": {"isomer_shift_mm_per_s": -0.58, "quadrupole_coupling_mm_per_s": 6.62, "Vzz_1e21_V_per_m2": -15.1, "asymmetry": 0, "Vzz_axis": "along c"}, "Sb3": {"isomer_shift_mm_per_s": 1.51, "quadrupole_coupling_mm_per_s": 1.8, "Vzz_1e21_V_per_m2": -4.1, "asymmetry": 0.03, "Vzz_axis": "at right angles to c"}}, "mean_isomer_shift_mm_per_s": 0.48}, "ground_state": {"method": "r²SCAN", "program": "dft", "energy_above_hull_meV_per_atom": 35, "magnetic_order": "none"}, "notes_on_the_results": {"notes": ["By Löwdin's projections, Sb1's valence shell holds 1.64 s and 3.32 p electrons, of which the p orbital along the axis of Vzz holds 1.24 electrons, and the two across it 1.04 each on average; Sb2's valence shell holds 1.64 s and 3.31 p electrons, of which the p orbital along the axis of Vzz holds 1.24 electrons, and the two across it 1.04 each on average; Sb3's valence shell holds 1.55 s and 3.68 p electrons, of which the p orbital along the axis of Vzz holds 1.29 electrons, and the two across it 1.20 each on average. These counts move charge from anions to cations, so they compare only between sites with like neighbours, and to about 0.03 electron. In our tests an imbalance of under 0.2 electron followed the gradient poorly. In a few test crystals an s electron was worth about −19 mm/s of shift, and a p electron +1."]}, "run_times": {"this_property": ["r²SCAN single point with electric field gradients (10 atoms, 1,690 k-points): 29 s on 16 vCPUs (AMD EPYC).", "r²SCAN single point with electric field gradients (10 atoms, 784 k-points): 68 s on 4 vCPUs (AMD EPYC).", "r²SCAN single point (10 atoms, 384 k-points): 48 s on 4 vCPUs (AMD EPYC).", "Together these used 15 vCPU-minutes."]}}